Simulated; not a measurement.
{"formula": "AuNb2S6", "space_group": "C2/m", "property": "orbital make-up of the electronic states", "method": {"name": "r²SCAN+rVV10, with Löwdin's projections of the states", "program": "our DFT code", "known_error": "In our tests on 61 crystals, our DFT code and VASP agreed within 0.05 eV on a centre and 1 point on a share nine times in ten, but another choice of orbitals often changes a share by 10 to 60% of itself, and typically moves a centre by 0.1 eV, or by 0.3 for an early metal's d and 0.7 for a metal's p."}, "notes": ["Our DFT code projects the states on free atoms' orbitals, made orthogonal by Löwdin's method, and our own script averages over energy, so counts and shares are approximate.", "A shell's centre is the mean energy of the middle 80% of its filled states, over all its element's atoms, and its marks are the means around their 10% and 90% points. Its count includes its share of the bonds, so a formally empty shell has one too.", "Energies are from the Fermi level, and states are counted down to −12 eV, or −17 for Nb 4d and S 3p. A shell may have gaps between its marks, so its centre is a mean and needn't be a level. Weight in a distant band can pull a mark far out, and the centre too.", "Densities of states are of both spins, and are converged to about 5%, except beside narrow peaks and in dips. Those at the Fermi level are averaged over about 0.1 eV, so beside a steep edge they take in its tail.", "The rest of the states lies in shells that aren't named, such as most elements' outer s, or in no orbital, as between the atoms. Most metals' empty p shells aren't projected on, so their neighbours' counts and shares take in part of that weight.", "These states are calculated without spin–orbit coupling, which would split Au 5d."], "values": {"filled_shells": {"Au 5d": {"electrons_per_atom": 9.1, "centre_eV": -5.8, "lower_mark_eV": -7.1, "upper_mark_eV": -3.4}, "Nb 4d": {"electrons_per_atom": 3.9, "centre_eV": null, "lower_mark_eV": null, "upper_mark_eV": -1.4}, "S 3p": {"electrons_per_atom": 4.4, "centre_eV": -3.7, "lower_mark_eV": -6.4, "upper_mark_eV": -1.7}}, "states_at_the_fermi_level_per_eV_per_atom": 0.22, "mean_states_per_eV_per_atom_in_ranges_from_the_fermi_level": {"−1.5 to 0 eV": 0.22, "−0.3 to 0 eV": 0.23, "0 to 0.3 eV": 0.3, "0 to 1.5 eV": 0.46}, "shares_at_the_fermi_level_percent": {"S 3p": 43, "Nb 4d": 39, "Au 5d": 10, "the rest": 7}, "states_at_the_fermi_level_per_eV_per_atom_of_its_element": {"Au 5d": 0.21, "Nb 4d": 0.39, "S 3p": 0.15}}, "structure": {"cell": {"a": 11.951, "b": 3.3, "c": 10.032, "beta": 115.56}, "sites": [["Au", "2a", 0, 0, 0], ["Nb", "4i", 0.3144, 0, 0.705], ["S", "4i", 0.0138, 0, 0.2448], ["S", "4i", 0.2215, 0, 0.1315], ["S", "4i", 0.3405, 0, 0.4585]], "relaxed_in": "r²SCAN+rVV10", "starting_structure": "a calculated one from the Alexandria database"}, "ground_state": {"method": "r²SCAN+rVV10", "program": "our DFT code", "energy_above_hull_meV_per_atom": 38, "magnetic_order": "none"}, "notes_on_the_results": {"notes": ["Part of Nb 4d lies far down, among the s bands, which pull its lower mark down to −10.8 eV, and can pull its centre too, which comes out at −4.22 eV, so neither is given as a value.", "Within 1.5 eV of the Fermi level the density of states, per eV and atom and averaged over about 0.1 eV, is highest (0.65) at +0.90 eV. Within 1.5 eV of the Fermi level it is lowest (0.071) at −0.80 eV."]}, "run_times": {"this_property": ["Our DFT code, r²SCAN+rVV10 single point with density of states (9 atoms, 11×11×11 k-mesh, 21×21×21 k-mesh for the density of states): 1.7 min on 16 vCPUs (AMD EPYC)."]}}